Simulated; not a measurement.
{"formula": "K2HoBiS4", "space_group": "P2/m", "property": "effective masses", "method": {"name": "r²SCAN+rVV10 without spin–orbit coupling or phonons, as the bare bands' conductivity masses, averaged over each edge's carriers at 300 K", "program": "Our DFT code and BoltzTraP2 26.3.1", "known_error": "Without spin–orbit coupling, masses in compounds of Tl, Pb, Bi, Po or At can be far off, and in our tests on two lead chalcogenides were about four times the measured ones or more."}, "notes": ["A carrier's mass is the harmonic mean over directions.", "The distance to the next band is the least at one k-point, among the states within 0.1 eV of the edge.", "Spin–orbit coupling on its heavy atoms can change the masses markedly.", "Real 4f levels, which are left out, can lie within the gap, and then take the place of a band edge.", "Coordinates of k are in the reciprocal axes of the conventional cell.", "The remaining notes are on the crystal's structure and ground state.", "Ho is calculated as trivalent, with its 4f electrons held in the core, so their moment and levels are left out. Its PAW file is pslibrary's, regenerated with an added f projector that was set by agreement with VASP.", "Without spin–orbit coupling, the gap in r²SCAN+rVV10 of a compound of Pb, Bi or Po can be far wider than the real one, as it is in PbTe and Bi₂Te₃.", "With spin–orbit coupling a gap in r²SCAN+rVV10 is usually too narrow, so it needn't be nearer the real one than the gap without.", "The ground state's values with spin–orbit coupling are our DFT code's without it, plus the changes that VASP finds in r²SCAN, since our DFT code can't add it with our PAW files that hold 4f electrons in the core."], "caution": "The crystal's structure or ground state is in some doubt; see the notes after the results.", "values": {"electron_mass_mₑ": 0.47, "electron_masses_by_direction_mₑ": {"along b": 0.24, "at 5° from a": 0.53, "at 5° from the normal to the ab plane": 3.1}, "electron_density_of_states_mass_mₑ": 0.66, "effective_density_of_conduction_states_at_300_K_per_cm3": 1.4e+19, "conduction_bottom_at": "zone-boundary point k = (0, 0, 0.5)", "distance_to_the_next_conduction_band_eV": 0.37, "hole_mass_mₑ": 1.1, "hole_masses_by_direction_mₑ": {"at 2° from a": 0.44, "along b": 2.4, "at 2° from the normal to the ab plane": 6.9}, "hole_density_of_states_mass_mₑ": 2.1, "effective_density_of_valence_states_at_300_K_per_cm3": 7.6e+19, "valence_top_at": "zone-boundary point k = (0.5, 0, 0)", "distance_to_the_next_valence_band_eV": 0.53}, "structure": {"cell": {"a": 7.059, "b": 4.045, "c": 7.634, "beta": 107.66}, "sites": [["K", "1a", 0, 0, 0], ["K", "1e", 0.5, 0.5, 0], ["Ho", "1f", 0, 0.5, 0.5], ["Bi", "1g", 0.5, 0, 0.5], ["S", "2m", 0.2271, 0, 0.7051], ["S", "2n", 0.2543, 0.5, 0.2897]], "relaxed_in": "r²SCAN+rVV10", "starting_structure": "a calculated one from the Alexandria database"}, "ground_state": {"method": "r²SCAN+rVV10", "program": "our DFT code", "energy_above_hull_meV_per_atom": 0, "magnetic_order_without_4f_moments": "none"}, "notes_on_the_results": {"notes": ["The remaining notes are on the crystal's structure and ground state.", "The ground state's band edges weren't searched for again with spin–orbit coupling, so its gap with that may be too wide."]}, "run_times": {"this_property": ["Our DFT code, r²SCAN+rVV10 single point with band energies (8 atoms, 48 k-points, bands at 75 k-points): 14 s on 4 vCPUs (Intel Xeon).", "Our DFT code, r²SCAN+rVV10 single point with band energies, 4 runs (8 atoms, 48 k-points): from 7 s (bands at 277 k-points) to 10 s (bands at 320 k-points) on 16 vCPUs (Intel Xeon), summing to 32 s.", "BoltzTraP2, band interpolation and Boltzmann transport (8 atoms, 3 bands, 574 irreducible k-points): 5 s on 4 vCPUs (AMD EPYC).", "Together these used 9.8 vCPU-minutes."]}}